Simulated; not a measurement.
{"step": "cyclo[CH(O)CHCHCHCHCH]* + O* → cyclo[CCHCHCH(O)CHCH]* + OH*", "face": "Ir(100)", "about": "Part of a network of reactions for the thermal atomic layer deposition of Ir on itself. The slab was cut from the crystal at rev-vdW-DF2's lattice (a = 3.859 Å), and is 7.7 Å thick, with its lowest 60% of atoms held. In rev-vdW-DF2 its surface energy is 22% above that of the lowest face that was tried, (111). In rev-vdW-DF2's tests of this slab with Cl, CO and an adatom, a finer k-mesh than the energies' moved an energy of adsorption by up to 0.009 eV (0.5%), a wider cell (where the site was the same) by 0.02 eV (0.9%), and more held layers by 0.06 eV (3.3%), where the percentages are of those energies' mean size. This face is as it was cut. A real clean Ir(100) takes on a denser, nearly hexagonal top layer, which many adsorbates undo, and which wasn't calculated.", "method": "Plane-wave PAW DFT in our DFT code. rev-vdW-DF2 made the structures and vibrations, from starts that learned potentials proposed, and r²SCAN+rVV10, optB88-vdW and RPBE are single points on those structures. optB88-vdW is close kin to rev-vdW-DF2, so their agreement shows little, and RPBE has no dispersion, so it binds large fragments too weakly. A star marks what is adsorbed. Each fragment is alone in its cell on a clean face, where a film that grows is crowded and rough. Energies are electronic, with no zero-point energy unless they say so. The slab is Ir80, with its lowest 48 atoms held, in a cell of 1.19 nm² by 25 Å, with a dipole correction. Its k-mesh is 2×2 shifted for structures and 3×3 shifted for energies, which are extrapolated from a Gaussian smearing of 0.2 eV. Each energy had a search for lower electronic states. rev-vdW-DF2's also tested for a magnet, and the other methods have spin only where it found one. Wavenumbers are with the slab held still, so by the reduced mass the stretch of a bond to one of its atoms is too low, by up to about half where that atom is much the lighter. Reactants and products are each at their lowest found, and apart, from runs that aren't among those timed here. Atoms count as bonded within 1.22 times the sum of their covalent radii plus 0.1 Å, and hollows of different stacking aren't told apart.", "search": "The learned potential PET-MAD began 18 scans and 40 guesses with the bonds half made, and refined the lowest, which it also tried at 24 other places. Another learned potential climbed from 32 copies of the lowest tops. DFT tried 2 of the lowest paths, and a lower one may exist. Moves between sites and conformers are taken to be faster than the step. One calculator jumped between all these structures, which is the likely cause of any warning on its trajectory's energy.", "known_errors": ["Against 15 barriers of small molecules on Ru, Rh, Ir and NiAl, derived from measurements (three are those of functionals that match molecular beams, one of them RPBE), the mean absolute error was 0.41 eV (46% of the mean size) in rev-vdW-DF2, 0.50 (55%) in r²SCAN+rVV10, 0.35 (39%) in optB88-vdW and 0.16 (18%) in RPBE. On average rev-vdW-DF2 put the 7 from the gas 0.56 eV (77%) too low, the 5 splittings on the surface 0.29 eV (31%) too low and the 3 recombinations 0.28 eV (22%) too high. In rev-vdW-DF2, 29 differences between them of over 0.2 eV (0.87 on average) were 58% off, and 86% had the right sign. So rev-vdW-DF2 missed our pass mark (0.2 eV and 25%, with differences under 50% off and 85% right in sign). RPBE met it. Trends between faces are barely tested. No measured case had a halogen, a precursor or a large ligand, or was on Mo or a silicide.", "A random 162 steps were searched again on PET-MAD alone, about three times as hard and from another seed. In rev-vdW-DF2 its top was over 0.1 eV lower (about 14% of a typical barrier) in 24, and that much higher in 11. Only 10 of the lower ones were converged saddles that lead to the products, and those were at most 0.5 eV lower.", "As a test of the program alone, VASP made r²SCAN+rVV10 single points on the same structures for 1099 steps of smaller fragments without spin. Its barriers differed from our DFT code's by a mean 0.004 eV (0.6% of their mean size), and by at most 0.03."], "outcome": "The top is a saddle that was converged on DFT's forces, with a negative curvature along its mode. DFT relaxations from its two sides gave the structures before and after it. Those could stop at 0.05 eV/Å, so either may be a shelf and no true minimum.", "top_above_the_reactants_eV": {"rev-vdW-DF2": 1.27, "r²SCAN+rVV10": 1.34, "optB88-vdW": 1.32, "RPBE": 1.32, "range": "0.07 eV, 5% of their mean size (0.07 eV without RPBE)"}, "reaction_energy_eV": {"rev-vdW-DF2": -0.08, "r²SCAN+rVV10": -0.2, "optB88-vdW": -0.01, "RPBE": -0.08, "range": "0.19 eV, of values near zero (0.19 eV without RPBE)", "signs": "too near zero to tell"}, "rates": {"about": "By transition-state theory, at kT/h over the highest in free energy of the top and the two sides, with no tunnelling, diffusion or count of equivalent paths. Where two fragments meet, a constant is per site, and is to be multiplied by both coverages. The adsorbate's atoms vibrate harmonically on a rigid slab, with imaginary modes and those under 50 cm⁻¹ raised to that, which understates the entropy of what is loosely bound.", "°C": [200, 300, 400], "forward": {"rev-vdW-DF2_zero_point_change_to_the_top_eV": -0.17, "rev-vdW-DF2_prefactor_over_the_top_at_300_°C_per_s": "2.8e+12", "log10_rate_constant_per_s": {"rev-vdW-DF2": [0.7, 2.8, 4.3], "r²SCAN+rVV10": [-0.1, 2.2, 3.7], "optB88-vdW": [0.1, 2.3, 3.9], "RPBE": [0.1, 2.3, 3.9], "range": [0.8, 0.6, 0.6], "range_without_RPBE": [0.8, 0.6, 0.6]}}, "backward": {"rev-vdW-DF2_zero_point_change_to_the_top_eV": -0.19, "rev-vdW-DF2_prefactor_over_the_top_at_300_°C_per_s": "1.4e+13", "log10_rate_constant_per_s": {"rev-vdW-DF2": [0.7, 2.9, 4.5], "r²SCAN+rVV10": [-1.3, 1.2, 3.1], "optB88-vdW": [0.9, 3.1, 4.6], "RPBE": [0.1, 2.5, 4.1], "range": [2.2, 1.9, 1.5], "range_without_RPBE": [2.2, 1.9, 1.5]}}}, "in_rev-vdW-DF2": {"apart": {"cyclo[CH(O)CHCHCHCHCH]*": "O to 2 Ir; C to 1 Ir (×4); C to 2 Ir", "O*": "O to 2 Ir", "OH*": "O to 2 Ir", "cyclo[CCHCHCH(O)CHCH]*": "O to 2 Ir; C to 1 Ir (×4); C to 2 Ir"}, "along_the_path": {"before": {"eV_against_the_top_on_the_structures_mesh": -1.41, "parting_C8–H9_Å": 1.09, "forming_H9–O14_Å": 2.6, "bonded": "O to 2 Ir (×2); C to 1 Ir (×4)"}, "top": {"eV_against_the_top_on_the_structures_mesh": 0.0, "parting_C8–H9_Å": 1.63, "forming_H9–O14_Å": 1.13, "bonded": "O to 2 Ir (×2); C to 1 Ir (×4); C to 2 Ir"}, "after": {"eV_against_the_top_on_the_structures_mesh": -0.06, "parting_C8–H9_Å": 2.06, "forming_H9–O14_Å": 1.01, "bonded": "O to 2 Ir (×2); C to 1 Ir (×4); C to 2 Ir"}}, "at_the_top": {"bonds_to_the_slab_Å": {"O1–Ir(s)": [2.21, 2.21], "C4–Ir(s)": [2.08], "C6–Ir(s)": [2.24], "C8–Ir(s)": [2.42, 2.42], "C10–Ir(s)": [2.25], "C12–Ir(s)": [2.08], "O14–Ir(s)": [2.06, 2.06]}, "own_bonds_Å": {"O1–C2": 1.52, "C2–C4": 1.52, "C4–C6": 1.51, "C6–C8": 1.45, "C8–C10": 1.45, "C2–C12": 1.52, "C10–C12": 1.51}, "bader_charge_e": -1.31, "bader_charges_e": {"O1": -0.86, "C2": 0.4, "C4": -0.11, "C6": -0.11, "C8": -0.26, "C10": -0.11, "C12": -0.11, "O14": -0.91}, "work_function_eV": {"clean": 5.81, "with_it": 5.11}, "d_band_centre_of_the_bonded_atoms_when_clean_eV": -2.02, "largest_move_of_a_slab_atom_Å": 0.13, "wavenumbers_cm-1": "632i 93 165 166 309 315 343 381 394 422 462 474 521 536 560 566 678 730 755 757 823 878 892 925 960 994 1062 1073 1154 1180 1193 1212 1261 1271 1286 1316 1318 2877 2989 2990 3015 3017", "structure_Å": "O1 0.00 0.00 1.69; C2 0.00 1.37 2.35; H3 0.00 1.08 3.42; C4 -1.24 2.18 2.01; H5 -2.15 1.78 2.49; C6 -1.22 3.69 2.03; H7 -2.11 4.14 2.50; C8 0.00 4.47 2.00; H9 0.00 6.09 1.92; C10 1.22 3.69 2.03; H11 2.11 4.14 2.49; C12 1.25 2.18 2.01; H13 2.15 1.78 2.49; O14 0.00 7.17 1.59; Ir(s) -1.39 -0.63 0.10; Ir(s) 1.39 -0.63 0.10; Ir(s) -1.42 2.05 -0.06; Ir(s) -1.41 4.71 0.04; Ir(s) 1.41 4.71 0.04; Ir(s) 1.43 2.05 -0.06; Ir(s) -1.41 7.48 0.12; Ir(s) 1.41 7.48 0.12"}}, "notes_on_the_results": {"doubts": ["The minimum just before the top, with the reactants side by side, lies 0.18 eV below them apart, so the barrier from there is that much higher."]}, "run_times": ["a search for a fragment's poses with the learned potential PET-MAD (93 atoms): 1,010 s on 16 vCPUs (Intel Xeon).", "a search for a step's saddles with the learned potential PET-MAD (94 atoms): 1,729 s on 16 vCPUs (AMD EPYC).", "rev-vdW-DF2 search for a saddle and its ends in our DFT code, with the learned potential PET-MAD choosing the steps (94 atoms): 866 s on 16 vCPUs (AMD EPYC).", "rev-vdW-DF2 relaxation of a slab in our DFT code (80 atoms): 58 s on 16 vCPUs (Intel Xeon).", "rev-vdW-DF2 single point on a slab in our DFT code, with a search for lower electronic states, 3 runs (80 to 94 atoms): 29 to 794 s each on 16 vCPUs (AMD EPYC, Intel Xeon).", "r²SCAN+rVV10 single point on a slab in our DFT code, with a search for lower electronic states, 2 runs (80 to 94 atoms): 193 to 279 s each on 16 vCPUs (AMD EPYC).", "optB88-vdW single point on a slab in our DFT code, with a search for lower electronic states, 2 runs (80 to 94 atoms): 49 to 138 s each on 16 vCPUs (AMD EPYC, Intel Xeon).", "RPBE single point on a slab in our DFT code, with a search for lower electronic states, 2 runs (80 to 94 atoms): 55 to 56 s each on 16 vCPUs (AMD EPYC).", "searches for saddles and their ends with a learned potential, and not DFT (94 atoms): 5 s on one shared H100.", "rev-vdW-DF2 force constants of an adsorbate by finite differences in our DFT code, 3 runs (94 atoms): 958 to 2,162 s each on 16 vCPUs (Intel Xeon)."]}